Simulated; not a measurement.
{"formula": "Cs(H3PO4)(H2PO4)", "space_group": "P2_1/c", "property": "elastic stiffness", "method": {"name": "r²SCAN, from the stresses under strains of about 1% with the atoms relaxed, at 0 K", "program": "dft", "known_error": "In our tests of r²SCAN on semiconductors and insulators without moments, the bulk modulus was typically 6% from the measured one (167 crystals), and the shear modulus 4%, mostly too high (57)."}, "notes": ["The constants are the independent ones, in Voigt's notation, with x along a and y in the plane of a and b.", "The first three moduli are a polycrystal's, as Hill's means of Reuss's and Voigt's bounds, and they give the sound speeds and the Debye temperature. The hydrostatic bulk modulus is a single crystal's, in the limit of zero pressure. The minimum conductivity is Cahill's estimate of what vibrations alone would carry in the same solid fully disordered, at high temperature, and isn't the crystal's.", "An elastically stable crystal can still have unstable vibrations.", "The remaining notes are on the crystal's structure and ground state.", "The gap in r²SCAN is typically 20 to 30% too narrow, by our tests."], "caution": "Some of these results are doubtful; see the notes after them.", "values": {"bulk_modulus_GPa": 18.0, "shear_modulus_GPa": 7.9, "young_modulus_GPa": 20.8, "poisson_ratio": 0.31, "elastically_stable": true, "elastic_constants_GPa": {"C11": 19.4, "C12": 9.8, "C13": 9.9, "C22": 39.6, "C23": 7.7, "C33": 65.7, "C44": 7.5, "C55": 3.3, "C66": 6.2, "C15": 0.2, "C25": 2.5, "C35": -3.9, "C46": 0.6}, "density_g_per_cm3": 2.72, "hydrostatic_bulk_modulus_GPa": 16.1, "bulk_modulus_bounds_GPa": [16.1, 19.9], "shear_modulus_bounds_GPa": [6.0, 9.9], "universal_anisotropy_index": 3.5, "bulk_over_shear_modulus": 2.27, "young_moduli_along_x_y_z_GPa": [16.0, 32.3, 54.8], "linear_compressibilities_along_x_y_z_per_TPa": [40.9, 14.0, 7.14], "longitudinal_sound_speed_km_per_s": 3.24, "transverse_sound_speed_km_per_s": 1.71, "mean_sound_speed_km_per_s": 1.91, "debye_temperature_K": 245, "minimum_lattice_thermal_conductivity_W_per_m_K": 0.69}, "structure": {"cell": {"a": 10.891, "b": 7.775, "c": 9.516, "beta": 96.22}, "sites": [["Cs", "4e", 0.2332, 0.1794, 0.0516], ["H", "4e", 0.0593, 0.5109, 0.84], ["H", "4e", 0.0968, 0.7335, 0.5241], ["H", "4e", 0.2637, 0.5511, 0.2044], ["H", "4e", 0.4244, 0.703, 0.464], ["H", "4e", 0.4299, 0.5134, 0.8288], ["P", "4e", 0.0722, 0.6875, 0.2409], ["P", "4e", 0.4396, 0.6975, 0.1791], ["O", "4e", 0.0592, 0.1172, 0.3172], ["O", "4e", 0.0609, 0.7026, 0.8702], ["O", "4e", 0.1127, 0.6877, 0.6239], ["O", "4e", 0.1611, 0.5376, 0.2664], ["O", "4e", 0.3472, 0.5489, 0.1501], ["O", "4e", 0.4214, 0.6592, 0.5639], ["O", "4e", 0.4322, 0.7143, 0.8188], ["O", "4e", 0.4301, 0.1167, 0.3344]], "relaxed_in": "r²SCAN", "starting_structure": "a calculated one from the Materials Cloud three-dimensional crystals database, as copied in the data set Massive Atomic Diversity"}, "ground_state": {"method": "r²SCAN", "program": "dft", "energy_above_hull_meV_per_atom": 0, "magnetic_order": "none"}, "notes_on_the_results": {"notes": ["The crystal is so anisotropic that its polycrystal's shear modulus, and what follows from that, is only a rough guide.", "The remaining notes are on the crystal's structure and ground state.", "Learned potentials relaxed some other structures of this formula and put them higher, and DFT didn't calculate them, so one may still be lower."]}, "run_times": {"this_property": ["r²SCAN relaxation in a fixed cell for the elastic constants, 9 runs (64 atoms, 24 k-points): from 23 s (2 steps) to 82 s (8 steps) on 16 vCPUs, summing to 9.3 min."]}}